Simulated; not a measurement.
{"formula": "PdSe", "space_group": "P4_2/mbc", "property": "the band gap in LAK, TASK, mTASK or HLE17, semilocal stand-ins for a hybrid", "method": {"name": "a meta-GGA made for gaps, starting from the crystal as relaxed in r²SCAN", "program": "VASP 6.6.1", "settings": {"functional": "TASK"}, "run_in": "TASK", "in_general": "Each meta-GGA is self-consistent on the ground state's structure and magnetic order, without spin–orbit coupling. Against measured gaps, our mean signed errors for s–p semiconductors and for insulators over 4.5 eV were: TASK +0.1 and −0.5 eV, mTASK +0.4 and +0.5, LAK −0.2 and −2.4, HLE17 −0.3 and −1.7, and r²SCAN −0.6 and −2.5. All were low for oxides with empty d shells, and TASK averaged −0.7 in oxides and fluorides. VASP gives the levels, and our own scripts find the band edges. Any check in GPAW calls Libxc through a wrapper of our own for LAK and HLE17, and makes some of its PAW files afresh."}, "values": {"band_gap_in_TASK_in_eV": 0.42, "excess_of_the_least_direct_gap_over_the_band_gap_in_TASK_in_eV": 0.18}, "structure": {"cell": {"a": 11.688, "c": 7.057}, "sites": [["Pd", "8g", 0.1128, 0.6128, 0.25], ["Pd", "8h", 0.0448, 0.1303, 0], ["Pd", "8h", 0.2314, 0.3578, 0], ["Se", "8g", 0.4036, 0.9036, 0.25], ["Se", "16i", 0.1103, 0.823, 0.2245]], "relaxed_in": "r²SCAN", "starting_structure": "a measured one from the Crystallography Open Database"}, "notes_on_the_results": {"notes": ["Band gap in TASK, by VASP, on the structure that r²SCAN gave: 0.42 eV, indirect, from Γ to a point near k = (0.47, 0, 0.5). The least direct gap is 0.60 eV, at a point near k = (0.42, 0, 0.5). Here k is in the reciprocal axes of the conventional cell.", "Band gap in r²SCAN itself, by our DFT code in the ground state: 0.35 eV, indirect, from Γ to a point near k = (0.47, 0, 0.5)."]}, "run_times": {"this_calculation": ["VASP, TASK ground state and band-edge search (48 atoms, 24 k-points): 93 min on 16 vCPUs (Intel Xeon)."]}}